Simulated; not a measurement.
{"formula": "VWCr14", "space_group": "Cmmm", "property": "Bader charges", "method": {"name": "r²SCAN, with Bader's analysis of the density", "program": "our DFT code", "known_error": "In our tests on over 100 crystals, our DFT code's and VASP's mean charges of an element differed by 0.01 e in the median, and by about 0.3 e at most, in perchlorates, where our DFT code's match a calculation with all the electrons."}, "notes": ["Sites are numbered by element in the order of the structure's list, and are given only where an element's atoms differ by 0.05 e or more.", "A Bader charge is not an oxidation state: in a salt it's usually smaller, and in an alloy it also counts how the atoms share the space.", "Our own script averages the atoms' charges, and gives any maximum of the density on a bond between two like atoms of a non-metal or metalloid to those atoms.", "Electrons between the atoms, as in an electride, count as an atom's unless the density has a maximum there.", "The values leave out spin–orbit coupling.", "The remaining notes are on the crystal's structure and ground state.", "r²SCAN puts the magnetic metals Cr, Fe and Co too low in energy beside many of their compounds, so one that has been made can seem unstable, most of all where that element is among its competing phases.", "The magnetic orders were compared without spin–orbit coupling, which is strong on W, and can change which is lowest.", "r²SCAN can give a metal moments that are too large, or that the real one lacks, and can choose the wrong order.", "r²SCAN's large moments on Cr made several metals' volumes over 5% too large in our tests."], "structure": {"cell": {"a": 5.937, "b": 8.405, "c": 8.406}, "sites": [["V", "2a", 0, 0, 0], ["W", "2b", 0.5, 0, 0], ["Cr", "2c", 0.5, 0, 0.5], ["Cr", "2d", 0, 0, 0.5], ["Cr", "4e", 0.25, 0.25, 0], ["Cr", "4f", 0.25, 0.25, 0.5], ["Cr", "8n", 0, 0.2492, 0.2527], ["Cr", "8o", 0.2492, 0, 0.2511]], "relaxed_in": "r²SCAN", "starting_structure": "a calculated one from the Alexandria database"}, "values": {"mean_charges_e": {"V": 0.59, "W": -0.83, "Cr": 0.02}, "charges_of_unlike_sites_e": {"Cr1": 0.01, "Cr2": 0.0, "Cr3": 0.02, "Cr4": -0.02, "Cr5": 0.05, "Cr6": 0.01}, "mean_basin_volumes_Å3": {"V": 11.2, "W": 18.8, "Cr": 12.8}}, "ground_state": {"method": "r²SCAN", "program": "our DFT code", "energy_above_hull_meV_per_atom": 44, "magnetic_order": "ferrimagnetic"}, "run_times": {"this_property": ["Our DFT code, r²SCAN single point with Bader charges (16 atoms, 968 k-points, spin-polarised): 1.8 min on 16 vCPUs (AMD EPYC)."]}}